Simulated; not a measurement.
{"formula": "Ga4SnO7", "space_group": "Pmn2_1", "property": "piezoelectric response", "method": {"name": "r²SCAN, from the Berry phases and stresses of strained cells, the Born charges and the vibrations at Γ, at 0 K", "program": "dft", "known_error": "In our tests of r²SCAN on three crystals like wurtzite, d₃₃ was 2 to 20% from the measured one, and a soft crystal's coefficients, or those whose electrons' and atoms' parts largely cancel, can be much further off."}, "notes": ["The coefficients are the independent ones of one domain, in Voigt's notation, with x along a and y in the plane of a and b. e is for a held strain, and d for a free crystal.", "The values leave out spin–orbit coupling.", "The remaining notes are on the crystal's structure and ground state.", "The gap in r²SCAN is typically 20 to 30% too narrow, by our tests."], "values": {"largest_longitudinal_e_C_per_m2": 1.02, "largest_longitudinal_d_pC_per_N": 15.3, "largest_shear_d_pC_per_N": 14.6, "size_of_hydrostatic_d_pC_per_N": 14.4, "largest_longitudinal_g_mV_m_per_N": 204, "largest_thickness_coupling_k2_percent": 20.5, "largest_shear_thickness_coupling_k2_percent": 6.5, "largest_clamped_film_e31f_C_per_m2": 0.17, "largest_harvesting_figure_GPa": 0.4, "e_C_per_m2": {"e15": -0.15, "e24": -0.21, "e31": -0.11, "e32": -0.28, "e33": -1.02}, "d_pC_per_N": {"d15": -7.2, "d24": -14.6, "d31": 1.8, "d32": -0.9, "d33": -15.3}, "elastic_constants_GPa": {"C11": 98.1, "C12": 31.0, "C13": 17.0, "C22": 103, "C23": 15.9, "C33": 67.3, "C44": 14.2, "C55": 20.4, "C66": 33.2}}, "structure": {"cell": {"a": 12.953, "b": 5.329, "c": 5.065}, "sites": [["Ga", "4b", 0.1195, 0.1704, 0], ["Ga", "4b", 0.2441, 0.681, 0.0185], ["Sn", "2a", 0, 0.6689, 0.3467], ["O", "2a", 0, 0.329, 0.1061], ["O", "4b", 0.1188, 0.8344, 0.0965], ["O", "4b", 0.1425, 0.1784, 0.651], ["O", "4b", 0.2253, 0.3591, 0.1608]], "relaxed_in": "r²SCAN", "starting_structure": "a calculated one from the Alexandria database"}, "ground_state": {"method": "r²SCAN", "program": "dft", "energy_above_hull_meV_per_atom": 95, "magnetic_order": "none"}, "notes_on_the_results": {"notes": ["The longitudinal e is largest in size along c, at −1.02 C/m². Of that, +0.50 comes from the electrons with the atoms held, and −1.52 from the atoms' shifts.", "A plate's most nearly longitudinal thickness vibration has a coupling k² of up to 20.5%, with the plate's normal along c. Along it, the static permittivity with the cell held is 6.7, and the stiffness against stretching is 67 GPa. A shear thickness vibration's k² is up to 6.5%, with the normal along (x, y, z) = (0.73, 0.00, 0.69). Its motion is along (x, y, z) = (−0.57, 0.00, 0.82), with an e of 0.38 C/m² in size and a stiffness at zero field of 31.2 GPa. The static permittivity along that normal is 7.7.", "In a film that its substrate holds in the plane, the transverse coefficient e₃₁,f, which is the charge on its faces for a stretch in the plane, is up to 0.17 C/m² in size, with the film's normal along (x, y, z) = (0.86, 0.00, 0.51). With that normal, e₃₁,f is −0.17 C/m² for a stretch along (x, y, z) = (−0.51, 0.00, 0.86), against −0.07 for one across that. Of the −0.17, +0.14 comes from the electrons with the atoms held, and −0.31 from the atoms' shifts, to which the vibration at 508 cm⁻¹ (72% O and 28% Ga, by kinetic energy) gives −0.23. The harvesting figure e₃₁,f²/ε is up to 0.4 GPa, with the normal along (x, y, z) = (0.86, 0.00, 0.51), where the film's relative permittivity is 8.5.", "In size, the largest longitudinal d is 15.3 pC/N, along c. The largest voltage coefficient g of a plate with electrodes on its faces, which is d over the free crystal's permittivity, both along its normal, is 204 mV m/N, along c. The largest shear coefficient of any cut is 14.6 pC/N in size, with the field along b, and the shear in a plane that contains the field. The hydrostatic coefficient, which is the polarisation that an equal pressure on all sides gives, is 14.4 pC/N in size. For a field along the polar axis, in whichever sense gives the larger result, the least of the three principal strain coefficients is −1.8 pC/N."]}, "run_times": {"this_property": ["r²SCAN DFPT Γ-point phonons, permittivity and Born charges with their ground state (24 atoms, 36 k-points, further k-points of its own for the field's response): 2.2 min on 16 vCPUs (AMD EPYC).", "r²SCAN single point with Berry-phase polarisation, 7 runs (24 atoms, 50 k-points): 95 s to 2.6 min each on 4 vCPUs (AMD EPYC), summing to 15 min.", "Together these used 95 vCPU-minutes."]}}